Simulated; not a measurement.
{"formula": "Na3VOS3", "space_group": "Cmc2_1", "property": "band gap", "method": {"name": "HSE06, without phonons or spin–orbit coupling, but for the values that name the coupling", "program": "dft", "known_error": "In our tests on 25 oxides of early transition metals to which it gave 2 to 4 eV, HSE06 missed the measured gap, mostly an edge of absorption, by 0.4 eV on average, and was usually too wide."}, "notes": ["Coordinates of k are in the reciprocal axes of the conventional cell."], "values": {"band_gap_eV": 2.87, "gap_type": "indirect", "valence_top_at": "Γ", "conduction_bottom_at": "zone-boundary point k = (0.5, 0.5, 0)", "least_direct_gap_eV": 2.97, "least_direct_gap_at": "Γ", "band_gap_with_spin_orbit_eV": 2.87}, "structure": {"cell": {"a": 9.652, "b": 11.871, "c": 5.87}, "sites": [["Na", "4a", 0, 0.1186, 0], ["Na", "8b", 0.2065, 0.3794, 0.02], ["V", "4a", 0, 0.2965, 0.419], ["O", "4a", 0, 0.3014, 0.1374], ["S", "4a", 0, 0.1187, 0.5158], ["S", "8b", 0.1895, 0.376, 0.5344]], "relaxed_in": "r²SCAN", "starting_structure": "a measured one from the Crystallography Open Database"}, "ground_state": {"method": "r²SCAN", "program": "dft", "energy_above_hull_meV_per_atom": 0, "band_gap_eV": 2.18, "magnetic_order": "none"}, "notes_on_the_results": {"notes": ["Spin–orbit coupling doesn't change the gap in r²SCAN on this structure, and so is taken not to change HSE06's."]}, "run_times": {"this_property": ["HSE06 single point with band energies (16 atoms, 36 k-points, bands at 4 k-points): 23 s on 16 vCPUs (AMD EPYC).", "r²SCAN+SOC single point with band energies (16 atoms, 32 k-points, with a search for the band edges over many further k-points): 43 s on 16 vCPUs (AMD EPYC).", "Together these used 18 vCPU-minutes.", "Of these, the runs added for a study of the band edges with spin–orbit coupling (methods run: r²SCAN+SOC) used 11 vCPU-minutes.", "A calculation may also rest on runs that weren't added for it."]}}